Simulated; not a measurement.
{"series": "X• + H₂ → X–H + H (X is the site's own atom), at the dangling bond that H112 leaves in a stack of SiO₂ on relaxed Si₀.₇₅Ge₀.₂₅(001), and in stacks of the same bonding, by the channel's share of Ge", "what_changes": "the channel's share of Ge", "about": "These values are gathered from the members' own records, and the series may have further members that aren't given here. A pair of members is compared in the methods that have both. The methods disagree on it if two put it in opposite orders, each by more than any stated margin, and it's otherwise too close to tell if one is within that margin. Signs are counted likewise. A percentage is null where the mean size is within the margin. Agreement between methods doesn't show that they're right.", "quantities": [{"quantity": "the barrier from the start, in eV", "methods_and_checks": [{"for": ["25%: a dangling bond on Ge, backed by three Si, with Si₀.₇₅Ge₀.₂₅"], "about": "Plane-wave PAW DFT, with waves that fade out about a cutoff of 510 eV and end at 561, the one k-point (¼, ¼, ¼) and 0.01 eV of Gaussian smearing. A learned potential proposed each route, and r²SCAN and HSE06 each relaxed its ends and its elastic band, unless a member's note says otherwise. The other hybrids are single points on HSE06's path, and the other functionals on r²SCAN's. Each member has its own lowest route, so the partner atoms can differ, as well as what the series changes. A route has a start and an end. Each is this route's own local minimum, with the reactants or the products side by side, and their lowest form can lie well under it. A site alone was relaxed once from the clean stack's structure, with no search for lower forms. Against 10 measured activation energies of H₂'s reaction with dangling bonds and of the H's loss, with zero-point terms, HSE06 was 0.35 eV off on average (16% of their size). That missed our marks, but beat predicting no change between like cases. The others' mean misses were: HISS 0.36 eV (17%), r²SCAN 0.39 eV (18%). At the Si and Ge of a channel, its barriers counted from H₂ in the gas were on average 0.33 eV too low (21%), and its energies to free an H atom 0.48 eV too high (18%). Some of the measured barriers count from H₂ dissolved in the oxide, which could move that first error by 0.1 eV (6%) either way. Those are all in Si, SiGe, SiC or SiO₂, and no other material's, passivant's or step's energy was checked. On SiO₂ on relaxed Si₀.₇₅Ge₀.₂₅(001): The alloy's order has two planes of pure Si and two of half Ge in turn, which a trend with depth will follow."}, {"for": ["50%: a dangling bond on Ge, backed by two Si and one Ge, with Si₀.₅Ge₀.₅"], "about": "Plane-wave PAW DFT, with waves that fade out about a cutoff of 510 eV and end at 561, the one k-point (¼, ¼, ¼) and 0.01 eV of Gaussian smearing. A learned potential proposed each route, and r²SCAN and HSE06 each relaxed its ends and its elastic band, unless a member's note says otherwise. The other hybrids are single points on HSE06's path, and the other functionals on r²SCAN's. Each member has its own lowest route, so the partner atoms can differ, as well as what the series changes. A route has a start and an end. Each is this route's own local minimum, with the reactants or the products side by side, and their lowest form can lie well under it. A site alone was relaxed once from the clean stack's structure, with no search for lower forms. Against 10 measured activation energies of H₂'s reaction with dangling bonds and of the H's loss, with zero-point terms, HSE06 was 0.35 eV off on average (16% of their size). That missed our marks, but beat predicting no change between like cases. The others' mean misses were: HISS 0.36 eV (17%), r²SCAN 0.39 eV (18%). At the Si and Ge of a channel, its barriers counted from H₂ in the gas were on average 0.33 eV too low (21%), and its energies to free an H atom 0.48 eV too high (18%). Some of the measured barriers count from H₂ dissolved in the oxide, which could move that first error by 0.1 eV (6%) either way. Those are all in Si, SiGe, SiC or SiO₂, and no other material's, passivant's or step's energy was checked."}, {"for": ["75%: a dangling bond on Ge, backed by two Ge and one Si, with Si₀.₂₅Ge₀.₇₅"], "about": "Plane-wave PAW DFT, with waves that fade out about a cutoff of 510 eV and end at 561, the one k-point (¼, ¼, ¼) and 0.01 eV of Gaussian smearing. A learned potential proposed each route, and r²SCAN and HSE06 each relaxed its ends and its elastic band, unless a member's note says otherwise. The other hybrids are single points on HSE06's path, and the other functionals on r²SCAN's. Each member has its own lowest route, so the partner atoms can differ, as well as what the series changes. A route has a start and an end. Each is this route's own local minimum, with the reactants or the products side by side, and their lowest form can lie well under it. A site alone was relaxed once from the clean stack's structure, with no search for lower forms. Against 10 measured activation energies of H₂'s reaction with dangling bonds and of the H's loss, with zero-point terms, HSE06 was 0.35 eV off on average (16% of their size). That missed our marks, but beat predicting no change between like cases. The others' mean misses were: HISS 0.36 eV (17%), r²SCAN 0.39 eV (18%). At the Si and Ge of a channel, its barriers counted from H₂ in the gas were on average 0.33 eV too low (21%), and its energies to free an H atom 0.48 eV too high (18%). Some of the measured barriers count from H₂ dissolved in the oxide, which could move that first error by 0.1 eV (6%) either way. Those are all in Si, SiGe, SiC or SiO₂, and no other material's, passivant's or step's energy was checked. On SiO₂ on relaxed Si₀.₂₅Ge₀.₇₅(001): The alloy's order has two planes of pure Ge and two of half Ge in turn, which a trend with depth will follow."}], "members": [{"member": "25%: a dangling bond on Ge, backed by three Si, with Si₀.₇₅Ge₀.₂₅", "note": "In HSE06 the end lies under 0.03 eV below the top, and so is hardly a minimum. In r²SCAN the end reacted as it relaxed, so it was relaxed again with H213–H214 held apart, at about a learned potential's distance. It is no minimum, and energies that count from it depend on that distance. In r²SCAN the program warned that the band's barrier is doubtful. In r²SCAN no point of the path is higher than its end, which stands for the top.", "HSE06": 1.41, "HISS": 1.34, "LC-ωPBE": 1.29, "r²SCAN": 1.43, "r²SCAN+rVV10": 1.41, "RPBE": 1.62}, {"member": "50%: a dangling bond on Ge, backed by two Si and one Ge, with Si₀.₅Ge₀.₅", "note": "In HSE06 and r²SCAN the H that is given off ends bonded to Si15, and not as a free atom. In r²SCAN the path passes a well of at least 0.54 eV, so it is more than one step, and only one of its tops was climbed.", "HSE06": 1.47, "HISS": 1.4, "LC-ωPBE": 1.36, "r²SCAN": 1.48, "r²SCAN+rVV10": 1.47, "RPBE": 1.75}, {"member": "75%: a dangling bond on Ge, backed by two Ge and one Si, with Si₀.₂₅Ge₀.₇₅", "note": "In HSE06 and r²SCAN the H that is given off ends bonded to Si15, and not as a free atom. In HSE06 the path passes a well of at least 0.43 eV, so it is more than one step, and only one of its tops was climbed. In r²SCAN the path passes a well of at least 0.63 eV, so it is more than one step, and only one of its tops was climbed.", "HSE06": 1.44, "HISS": 1.35, "LC-ωPBE": 1.3, "r²SCAN": 1.45, "r²SCAN+rVV10": 1.43, "RPBE": 1.7}], "agreement": {"margin": 0.05, "all methods": {"on_each_member's_sign": {"agree": 3, "disagree": 0}, "on_each_pair's_order": {"agree": 0, "disagree": 0, "too_close_to_tell": 3}}, "HISS against HSE06": {"on_each_member's_sign": {"agree": 3, "disagree": 0}, "on_each_pair's_order": {"agree": 1, "disagree": 0, "too_close_to_tell": 2}, "mean_difference": -0.0767, "mean_absolute_difference_as_percent_of_the_mean_size": 5.3, "mean_absolute_difference_in_changes_between_members_as_percent_of_their_mean_size": null}, "LC-ωPBE against HSE06": {"on_each_member's_sign": {"agree": 3, "disagree": 0}, "on_each_pair's_order": {"agree": 1, "disagree": 0, "too_close_to_tell": 2}, "mean_difference": -0.123, "mean_absolute_difference_as_percent_of_the_mean_size": 8.6, "mean_absolute_difference_in_changes_between_members_as_percent_of_their_mean_size": null}, "r²SCAN against HSE06": {"on_each_member's_sign": {"agree": 3, "disagree": 0}, "on_each_pair's_order": {"agree": 0, "disagree": 0, "too_close_to_tell": 3}, "mean_difference": 0.0133, "mean_absolute_difference_as_percent_of_the_mean_size": 0.9, "mean_absolute_difference_in_changes_between_members_as_percent_of_their_mean_size": null}, "r²SCAN+rVV10 against HSE06": {"on_each_member's_sign": {"agree": 3, "disagree": 0}, "on_each_pair's_order": {"agree": 1, "disagree": 0, "too_close_to_tell": 2}, "mean_difference": -0.00333, "mean_absolute_difference_as_percent_of_the_mean_size": 0.2, "mean_absolute_difference_in_changes_between_members_as_percent_of_their_mean_size": null}, "RPBE against HSE06": {"on_each_member's_sign": {"agree": 3, "disagree": 0}, "on_each_pair's_order": {"agree": 1, "disagree": 0, "too_close_to_tell": 2}, "mean_difference": 0.25, "mean_absolute_difference_as_percent_of_the_mean_size": 17.4, "mean_absolute_difference_in_changes_between_members_as_percent_of_their_mean_size": null}}}, {"quantity": "the top's height over the separated reactants, with the site neutral, any molecule in the gas and any carrier at the band edge of the material that each member names, in eV", "methods_and_checks": [{"for": ["25%: a dangling bond on Ge, backed by three Si, with Si₀.₇₅Ge₀.₂₅"], "about": "Plane-wave PAW DFT, with waves that fade out about a cutoff of 510 eV and end at 561, the one k-point (¼, ¼, ¼) and 0.01 eV of Gaussian smearing. A learned potential proposed each route, and r²SCAN and HSE06 each relaxed its ends and its elastic band, unless a member's note says otherwise. The other hybrids are single points on HSE06's path, and the other functionals on r²SCAN's. Each member has its own lowest route, so the partner atoms can differ, as well as what the series changes. A route has a start and an end. Each is this route's own local minimum, with the reactants or the products side by side, and their lowest form can lie well under it. A site alone was relaxed once from the clean stack's structure, with no search for lower forms. Against 10 measured activation energies of H₂'s reaction with dangling bonds and of the H's loss, with zero-point terms, HSE06 was 0.35 eV off on average (16% of their size). That missed our marks, but beat predicting no change between like cases. The others' mean misses were: HISS 0.36 eV (17%), r²SCAN 0.39 eV (18%). At the Si and Ge of a channel, its barriers counted from H₂ in the gas were on average 0.33 eV too low (21%), and its energies to free an H atom 0.48 eV too high (18%). Some of the measured barriers count from H₂ dissolved in the oxide, which could move that first error by 0.1 eV (6%) either way. Those are all in Si, SiGe, SiC or SiO₂, and no other material's, passivant's or step's energy was checked. On SiO₂ on relaxed Si₀.₇₅Ge₀.₂₅(001): The alloy's order has two planes of pure Si and two of half Ge in turn, which a trend with depth will follow."}, {"for": ["50%: a dangling bond on Ge, backed by two Si and one Ge, with Si₀.₅Ge₀.₅"], "about": "Plane-wave PAW DFT, with waves that fade out about a cutoff of 510 eV and end at 561, the one k-point (¼, ¼, ¼) and 0.01 eV of Gaussian smearing. A learned potential proposed each route, and r²SCAN and HSE06 each relaxed its ends and its elastic band, unless a member's note says otherwise. The other hybrids are single points on HSE06's path, and the other functionals on r²SCAN's. Each member has its own lowest route, so the partner atoms can differ, as well as what the series changes. A route has a start and an end. Each is this route's own local minimum, with the reactants or the products side by side, and their lowest form can lie well under it. A site alone was relaxed once from the clean stack's structure, with no search for lower forms. Against 10 measured activation energies of H₂'s reaction with dangling bonds and of the H's loss, with zero-point terms, HSE06 was 0.35 eV off on average (16% of their size). That missed our marks, but beat predicting no change between like cases. The others' mean misses were: HISS 0.36 eV (17%), r²SCAN 0.39 eV (18%). At the Si and Ge of a channel, its barriers counted from H₂ in the gas were on average 0.33 eV too low (21%), and its energies to free an H atom 0.48 eV too high (18%). Some of the measured barriers count from H₂ dissolved in the oxide, which could move that first error by 0.1 eV (6%) either way. Those are all in Si, SiGe, SiC or SiO₂, and no other material's, passivant's or step's energy was checked."}, {"for": ["75%: a dangling bond on Ge, backed by two Ge and one Si, with Si₀.₂₅Ge₀.₇₅"], "about": "Plane-wave PAW DFT, with waves that fade out about a cutoff of 510 eV and end at 561, the one k-point (¼, ¼, ¼) and 0.01 eV of Gaussian smearing. A learned potential proposed each route, and r²SCAN and HSE06 each relaxed its ends and its elastic band, unless a member's note says otherwise. The other hybrids are single points on HSE06's path, and the other functionals on r²SCAN's. Each member has its own lowest route, so the partner atoms can differ, as well as what the series changes. A route has a start and an end. Each is this route's own local minimum, with the reactants or the products side by side, and their lowest form can lie well under it. A site alone was relaxed once from the clean stack's structure, with no search for lower forms. Against 10 measured activation energies of H₂'s reaction with dangling bonds and of the H's loss, with zero-point terms, HSE06 was 0.35 eV off on average (16% of their size). That missed our marks, but beat predicting no change between like cases. The others' mean misses were: HISS 0.36 eV (17%), r²SCAN 0.39 eV (18%). At the Si and Ge of a channel, its barriers counted from H₂ in the gas were on average 0.33 eV too low (21%), and its energies to free an H atom 0.48 eV too high (18%). Some of the measured barriers count from H₂ dissolved in the oxide, which could move that first error by 0.1 eV (6%) either way. Those are all in Si, SiGe, SiC or SiO₂, and no other material's, passivant's or step's energy was checked. On SiO₂ on relaxed Si₀.₂₅Ge₀.₇₅(001): The alloy's order has two planes of pure Ge and two of half Ge in turn, which a trend with depth will follow."}], "members": [{"member": "25%: a dangling bond on Ge, backed by three Si, with Si₀.₇₅Ge₀.₂₅", "note": "In HSE06 the end lies under 0.03 eV below the top, and so is hardly a minimum. In r²SCAN the end reacted as it relaxed, so it was relaxed again with H213–H214 held apart, at about a learned potential's distance. It is no minimum, and energies that count from it depend on that distance. In r²SCAN the program warned that the band's barrier is doubtful. In r²SCAN no point of the path is higher than its end, which stands for the top.", "HSE06": 1.42, "HISS": 1.35, "LC-ωPBE": 1.32, "r²SCAN": 1.42, "r²SCAN+rVV10": 1.31, "RPBE": 1.74}, {"member": "50%: a dangling bond on Ge, backed by two Si and one Ge, with Si₀.₅Ge₀.₅", "note": "In HSE06 and r²SCAN the H that is given off ends bonded to Si15, and not as a free atom. In r²SCAN the path passes a well of at least 0.54 eV, so it is more than one step, and only one of its tops was climbed.", "HSE06": 1.49, "HISS": 1.39, "LC-ωPBE": 1.38, "r²SCAN": 1.45, "r²SCAN+rVV10": 1.36, "RPBE": 1.85}, {"member": "75%: a dangling bond on Ge, backed by two Ge and one Si, with Si₀.₂₅Ge₀.₇₅", "note": "In HSE06 and r²SCAN the H that is given off ends bonded to Si15, and not as a free atom. In HSE06 the path passes a well of at least 0.43 eV, so it is more than one step, and only one of its tops was climbed. In r²SCAN the path passes a well of at least 0.63 eV, so it is more than one step, and only one of its tops was climbed.", "HSE06": 1.45, "HISS": 1.35, "LC-ωPBE": 1.32, "r²SCAN": 1.42, "r²SCAN+rVV10": 1.33, "RPBE": 1.8}], "agreement": {"margin": 0.05, "all methods": {"on_each_member's_sign": {"agree": 3, "disagree": 0}, "on_each_pair's_order": {"agree": 0, "disagree": 0, "too_close_to_tell": 3}}, "HISS against HSE06": {"on_each_member's_sign": {"agree": 3, "disagree": 0}, "on_each_pair's_order": {"agree": 0, "disagree": 0, "too_close_to_tell": 3}, "mean_difference": -0.09, "mean_absolute_difference_as_percent_of_the_mean_size": 6.2, "mean_absolute_difference_in_changes_between_members_as_percent_of_their_mean_size": null}, "LC-ωPBE against HSE06": {"on_each_member's_sign": {"agree": 3, "disagree": 0}, "on_each_pair's_order": {"agree": 1, "disagree": 0, "too_close_to_tell": 2}, "mean_difference": -0.113, "mean_absolute_difference_as_percent_of_the_mean_size": 7.8, "mean_absolute_difference_in_changes_between_members_as_percent_of_their_mean_size": null}, "r²SCAN against HSE06": {"on_each_member's_sign": {"agree": 3, "disagree": 0}, "on_each_pair's_order": {"agree": 0, "disagree": 0, "too_close_to_tell": 3}, "mean_difference": -0.0233, "mean_absolute_difference_as_percent_of_the_mean_size": 1.6, "mean_absolute_difference_in_changes_between_members_as_percent_of_their_mean_size": null}, "r²SCAN+rVV10 against HSE06": {"on_each_member's_sign": {"agree": 3, "disagree": 0}, "on_each_pair's_order": {"agree": 0, "disagree": 0, "too_close_to_tell": 3}, "mean_difference": -0.12, "mean_absolute_difference_as_percent_of_the_mean_size": 8.3, "mean_absolute_difference_in_changes_between_members_as_percent_of_their_mean_size": null}, "RPBE against HSE06": {"on_each_member's_sign": {"agree": 3, "disagree": 0}, "on_each_pair's_order": {"agree": 1, "disagree": 0, "too_close_to_tell": 2}, "mean_difference": 0.343, "mean_absolute_difference_as_percent_of_the_mean_size": 23.6, "mean_absolute_difference_in_changes_between_members_as_percent_of_their_mean_size": null}}}, {"quantity": "the reaction energy between the separated reactants and products, in eV", "methods_and_checks": [{"for": ["25%: a dangling bond on Ge, backed by three Si, with Si₀.₇₅Ge₀.₂₅"], "about": "Plane-wave PAW DFT, with waves that fade out about a cutoff of 510 eV and end at 561, the one k-point (¼, ¼, ¼) and 0.01 eV of Gaussian smearing. A learned potential proposed each route, and r²SCAN and HSE06 each relaxed its ends and its elastic band, unless a member's note says otherwise. The other hybrids are single points on HSE06's path, and the other functionals on r²SCAN's. Each member has its own lowest route, so the partner atoms can differ, as well as what the series changes. A route has a start and an end. Each is this route's own local minimum, with the reactants or the products side by side, and their lowest form can lie well under it. A site alone was relaxed once from the clean stack's structure, with no search for lower forms. Against 10 measured activation energies of H₂'s reaction with dangling bonds and of the H's loss, with zero-point terms, HSE06 was 0.35 eV off on average (16% of their size). That missed our marks, but beat predicting no change between like cases. The others' mean misses were: HISS 0.36 eV (17%), r²SCAN 0.39 eV (18%). At the Si and Ge of a channel, its barriers counted from H₂ in the gas were on average 0.33 eV too low (21%), and its energies to free an H atom 0.48 eV too high (18%). Some of the measured barriers count from H₂ dissolved in the oxide, which could move that first error by 0.1 eV (6%) either way. Those are all in Si, SiGe, SiC or SiO₂, and no other material's, passivant's or step's energy was checked. On SiO₂ on relaxed Si₀.₇₅Ge₀.₂₅(001): The alloy's order has two planes of pure Si and two of half Ge in turn, which a trend with depth will follow."}, {"for": ["50%: a dangling bond on Ge, backed by two Si and one Ge, with Si₀.₅Ge₀.₅"], "about": "Plane-wave PAW DFT, with waves that fade out about a cutoff of 510 eV and end at 561, the one k-point (¼, ¼, ¼) and 0.01 eV of Gaussian smearing. A learned potential proposed each route, and r²SCAN and HSE06 each relaxed its ends and its elastic band, unless a member's note says otherwise. The other hybrids are single points on HSE06's path, and the other functionals on r²SCAN's. Each member has its own lowest route, so the partner atoms can differ, as well as what the series changes. A route has a start and an end. Each is this route's own local minimum, with the reactants or the products side by side, and their lowest form can lie well under it. A site alone was relaxed once from the clean stack's structure, with no search for lower forms. Against 10 measured activation energies of H₂'s reaction with dangling bonds and of the H's loss, with zero-point terms, HSE06 was 0.35 eV off on average (16% of their size). That missed our marks, but beat predicting no change between like cases. The others' mean misses were: HISS 0.36 eV (17%), r²SCAN 0.39 eV (18%). At the Si and Ge of a channel, its barriers counted from H₂ in the gas were on average 0.33 eV too low (21%), and its energies to free an H atom 0.48 eV too high (18%). Some of the measured barriers count from H₂ dissolved in the oxide, which could move that first error by 0.1 eV (6%) either way. Those are all in Si, SiGe, SiC or SiO₂, and no other material's, passivant's or step's energy was checked."}, {"for": ["75%: a dangling bond on Ge, backed by two Ge and one Si, with Si₀.₂₅Ge₀.₇₅"], "about": "Plane-wave PAW DFT, with waves that fade out about a cutoff of 510 eV and end at 561, the one k-point (¼, ¼, ¼) and 0.01 eV of Gaussian smearing. A learned potential proposed each route, and r²SCAN and HSE06 each relaxed its ends and its elastic band, unless a member's note says otherwise. The other hybrids are single points on HSE06's path, and the other functionals on r²SCAN's. Each member has its own lowest route, so the partner atoms can differ, as well as what the series changes. A route has a start and an end. Each is this route's own local minimum, with the reactants or the products side by side, and their lowest form can lie well under it. A site alone was relaxed once from the clean stack's structure, with no search for lower forms. Against 10 measured activation energies of H₂'s reaction with dangling bonds and of the H's loss, with zero-point terms, HSE06 was 0.35 eV off on average (16% of their size). That missed our marks, but beat predicting no change between like cases. The others' mean misses were: HISS 0.36 eV (17%), r²SCAN 0.39 eV (18%). At the Si and Ge of a channel, its barriers counted from H₂ in the gas were on average 0.33 eV too low (21%), and its energies to free an H atom 0.48 eV too high (18%). Some of the measured barriers count from H₂ dissolved in the oxide, which could move that first error by 0.1 eV (6%) either way. Those are all in Si, SiGe, SiC or SiO₂, and no other material's, passivant's or step's energy was checked. On SiO₂ on relaxed Si₀.₂₅Ge₀.₇₅(001): The alloy's order has two planes of pure Ge and two of half Ge in turn, which a trend with depth will follow."}], "members": [{"member": "25%: a dangling bond on Ge, backed by three Si, with Si₀.₇₅Ge₀.₂₅", "note": "In HSE06 the end lies under 0.03 eV below the top, and so is hardly a minimum. In r²SCAN the end reacted as it relaxed, so it was relaxed again with H213–H214 held apart, at about a learned potential's distance. It is no minimum, and energies that count from it depend on that distance. In r²SCAN the program warned that the band's barrier is doubtful. In r²SCAN no point of the path is higher than its end, which stands for the top.", "HSE06": 1.39, "HISS": 1.31, "LC-ωPBE": 1.24, "r²SCAN": 1.5, "r²SCAN+rVV10": 1.47, "RPBE": 1.63}, {"member": "50%: a dangling bond on Ge, backed by two Si and one Ge, with Si₀.₅Ge₀.₅", "note": "In HSE06 and r²SCAN the H that is given off ends bonded to Si15, and not as a free atom. In r²SCAN the path passes a well of at least 0.54 eV, so it is more than one step, and only one of its tops was climbed.", "HSE06": 1.36, "HISS": 1.28, "LC-ωPBE": 1.21, "r²SCAN": 1.48, "r²SCAN+rVV10": 1.45, "RPBE": 1.62}, {"member": "75%: a dangling bond on Ge, backed by two Ge and one Si, with Si₀.₂₅Ge₀.₇₅", "note": "In HSE06 and r²SCAN the H that is given off ends bonded to Si15, and not as a free atom. In HSE06 the path passes a well of at least 0.43 eV, so it is more than one step, and only one of its tops was climbed. In r²SCAN the path passes a well of at least 0.63 eV, so it is more than one step, and only one of its tops was climbed.", "HSE06": 1.35, "HISS": 1.26, "LC-ωPBE": 1.19, "r²SCAN": 1.47, "r²SCAN+rVV10": 1.44, "RPBE": 1.61}], "agreement": {"margin": 0.05, "all methods": {"on_each_member's_sign": {"agree": 3, "disagree": 0}, "on_each_pair's_order": {"agree": 0, "disagree": 0, "too_close_to_tell": 3}}, "HISS against HSE06": {"on_each_member's_sign": {"agree": 3, "disagree": 0}, "on_each_pair's_order": {"agree": 0, "disagree": 0, "too_close_to_tell": 3}, "mean_difference": -0.0833, "mean_absolute_difference_as_percent_of_the_mean_size": 6.1, "mean_absolute_difference_in_changes_between_members_as_percent_of_their_mean_size": null}, "LC-ωPBE against HSE06": {"on_each_member's_sign": {"agree": 3, "disagree": 0}, "on_each_pair's_order": {"agree": 0, "disagree": 0, "too_close_to_tell": 3}, "mean_difference": -0.153, "mean_absolute_difference_as_percent_of_the_mean_size": 11.2, "mean_absolute_difference_in_changes_between_members_as_percent_of_their_mean_size": null}, "r²SCAN against HSE06": {"on_each_member's_sign": {"agree": 3, "disagree": 0}, "on_each_pair's_order": {"agree": 0, "disagree": 0, "too_close_to_tell": 3}, "mean_difference": 0.117, "mean_absolute_difference_as_percent_of_the_mean_size": 8.5, "mean_absolute_difference_in_changes_between_members_as_percent_of_their_mean_size": null}, "r²SCAN+rVV10 against HSE06": {"on_each_member's_sign": {"agree": 3, "disagree": 0}, "on_each_pair's_order": {"agree": 0, "disagree": 0, "too_close_to_tell": 3}, "mean_difference": 0.0867, "mean_absolute_difference_as_percent_of_the_mean_size": 6.3, "mean_absolute_difference_in_changes_between_members_as_percent_of_their_mean_size": null}, "RPBE against HSE06": {"on_each_member's_sign": {"agree": 3, "disagree": 0}, "on_each_pair's_order": {"agree": 0, "disagree": 0, "too_close_to_tell": 3}, "mean_difference": 0.253, "mean_absolute_difference_as_percent_of_the_mean_size": 18.5, "mean_absolute_difference_in_changes_between_members_as_percent_of_their_mean_size": null}}}]}